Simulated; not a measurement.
{"series": "Guests making the same hops into vacancies of amorphous TiSi, in which only the guest changes", "guest": "Na", "host": "amorphous TiSi", "what": "One Na atom on a site of Ti, hopping into a vacancy of that site's element beside it. A real glass needn't diffuse by vacancies, which can close up, above all when it's warm.", "method": "Plane-wave PAW DFT in our DFT code, in neutral cells at the host's own lattice, with a Gaussian smearing of 0.1 eV and no vibrational terms. r²SCAN relaxed the atoms to about 0.025 eV/Å, and ran climbing-image elastic bands to 0.06, at the one k-point (¼, ¼, ¼) and without the program's default test that a top has only one unstable direction. Its energies are single points with a search for lower electronic states, on a shifted 2×2×2 mesh, with a smooth cutoff centred on 510 eV, and are extrapolated to no smearing. PBEsol and RPBE have the same structures, scaled to the host's volume in that functional, with no relaxation or search of their own, so a very low barrier can come out negative. They start from r²SCAN's state, or for a foreign guest from V to Ni afresh, with a moment on it.", "search": "The learned potential PET-MAD-S 1.6 tried 24 random vacancies, each with up to three of its nearest like atoms. 23 stayed open at both ends of a hop with a barrier, and each took its easiest such hop. r²SCAN ran 12 of them for the host's own atom, and these are among those that it confirmed. So they aren't a fair sample of all its sites, and probably favour that atom over a guest. A guest starts from that atom's band. The potential also relaxed three bowed paths for it, and r²SCAN ran the lowest that went another way, if that was about as low. Other neighbours' hops, and the vacancy's way back round the guest, weren't tried.", "definitions": "The substitution energy is that of exchanging a host atom for the guest, with both elements as reservoirs. It and the binding count from any lower state to which the host relaxed once its atom was put back (host_settled_by_eV). A vacancy's formation energy is against its own element too. The binding is positive where the guest makes the vacancy cheaper to form. The barrier is the path's top over its start. The activation over the host's own atom is the guest's barrier, less that atom's on the same hop and less the binding. An element's reference is its crystal, relaxed in each functional: body-centred cubic Na; hexagonal close-packed Ti. A rate is (kT/h) exp(−barrier/kT), with that prefactor assumed, for a guest that is already at the start. It ignores the hop back, and so is no rate of diffusion. Neighbours lie within 0.45 Å of the sum of the two covalent radii. Charges and volumes are Bader's, and are null where the program warned of unstable basins at or beside the guest, and for Be, whose charges proved erratic. Moments are Hirshfeld's, and in a host that is otherwise no magnet a small one on the cell alone may be an artefact. atoms_near lists those within 3.6 Å of the guest, by their x, y and z from it in Å. band is at the one k-point, and gives each image's distance of the guest from its start in Å, and its energy in eV. Of the other bands, an unfinished one was usually stopped as too high, so its top is no saddle, and one to no well ends under 0.05 eV below its top. band's_warnings are the program's own codes. estimated_change_at_a_relaxed_volume_eV comes from the pressures and the bulk modulus, and isn't included in any value.", "lab_check": "This sort of host hasn't been checked. In metallic glasses, changes between guests in the main method's mean activation over the host's own atom missed those in measured activation energies of diffusion by 105% of their size.", "known_errors": "Sites differ, and one guest's barriers in one host scatter by a median 60% of their mean. A missed path leaves a barrier too high. Twice as many bowed paths from another seed moved 48 barriers by a mean of 0.000 eV (0.0% of their mean size). Going from the one k-point to the mesh moved 1309 barriers of voids and vacancies by a mean of 0.05 eV (5% of their mean size), and a 3×3×3 mesh then moved 16 voids' barriers by a mean of 0.02 eV (1% of their mean size). VASP's r²SCAN, on the same structures, differed from 23 barriers by a mean of 0.005 eV (0.5% of their mean size). The test of a top's order left 13 voids' barriers unchanged, 12 of them in metallic glasses. Three more, in trial cells of nitrides, gave no comparison, as the repeat found a lower start. No larger cell was tried.", "the_host": {"cells": "3 periodic cells with no surface, chosen from four or five for a low energy and no strong Bragg peak, though so small a cell can be partly ordered or demixed. Learned potentials quenched them from the melt (NEP89, under 1 GPa, at about 2, 10 and 30 K/ps). The learned PET-MAD-S 1.6 annealed each briefly and kept whichever of 450 or more local disturbances, swaps of unlike atoms among them, lowered it, and r²SCAN relaxed it to about zero stress. Such a glass can still settle further, and a deposited film can be more porous, less pure or crystalline.", "atoms_in_a_cell": {"Si": 54, "Ti": 54}, "in_r²SCAN_without_spin": {"density_g_cm3": 4.21, "one_cell's_rough_bulk_modulus_GPa": 140, "states_at_the_Fermi_level_per_eV_and_atom": 0.58, "mean_Bader_charges_e": {"Si": -1.16, "Ti": 1.16}}}, "over_the_hops": {"on_Ti_sites": {"substitution_energy_eV": {"count": 4, "mean": {"r²SCAN": 2.29, "PBEsol": 2.48, "RPBE": 2.32}, "r²SCAN's_range": [1.8, 2.69], "r²SCAN's_standard_error": 0.19, "methods'_agreement_beyond_0.05_eV": {"on_each_member's_sign": {"agree": 4, "disagree": 0}, "on_each_pair's_order": {"agree": 6, "disagree": 0}}}, "binding_to_the_vacancy_eV": {"count": 3, "mean": {"r²SCAN": 0.3, "PBEsol": 0.31, "RPBE": 0.31}, "r²SCAN's_range": [0.23, 0.36], "r²SCAN's_standard_error": 0.04, "methods'_agreement_beyond_0.05_eV": {"on_each_member's_sign": {"agree": 3, "disagree": 0}, "on_each_pair's_order": {"agree": 3, "disagree": 0}}}, "barrier_eV": {"count": 2, "mean": {"r²SCAN": 0.35, "PBEsol": 0.41, "RPBE": 0.35}, "r²SCAN's_range": [0.2, 0.49], "r²SCAN's_standard_error": 0.14, "methods'_agreement_beyond_0.05_eV": {"on_each_member's_sign": {"agree": 2, "disagree": 0}, "on_each_pair's_order": {"agree": 1, "disagree": 0}}}, "activation_over_the_host's_own_atom_eV": {"count": 1, "mean": {"r²SCAN": -0.9, "PBEsol": -0.91, "RPBE": -0.84}, "methods'_agreement_beyond_0.05_eV": {"on_each_member's_sign": {"agree": 1, "disagree": 0}}}}}, "hops": [{"hop": 1, "cell": 1, "between_sites_of": "Ti", "barrier_eV": {"r²SCAN": 0.2, "PBEsol": 0.23, "RPBE": 0.18}, "end_over_start_eV": {"r²SCAN": -0.12, "PBEsol": -0.06, "RPBE": -0.1}, "substitution_energy_eV": {"r²SCAN": 2.23, "PBEsol": 2.41, "RPBE": 2.25}, "binding_to_the_vacancy_eV": {"r²SCAN": 0.31, "PBEsol": 0.31, "RPBE": 0.32}, "activation_over_the_host's_own_atom_eV": {"r²SCAN": -0.9, "PBEsol": -0.91, "RPBE": -0.84}, "barrier_of_the_host's_own_atom_eV": {"r²SCAN": 0.79, "PBEsol": 0.83, "RPBE": 0.7}, "vacancy's_formation_energy_with_no_guest_eV": {"r²SCAN": 2.57, "PBEsol": 2.69, "RPBE": 2.38}, "log10_of_the_hop's_rate_per_s": {"100 °C": {"r²SCAN": 10.1, "PBEsol": 9.8, "RPBE": 10.5, "spread": 0.7}, "400 °C": {"r²SCAN": 11.6, "PBEsol": 11.4, "RPBE": 11.8, "spread": 0.4}}, "in_r²SCAN": {"with_no_vacancy": {"distance_from_the_site_Å": 0.2, "neighbours": {"Si": {"count": 7, "shortest_Å": 2.85, "mean_Å": 2.93}, "Ti": {"count": 7, "shortest_Å": 2.81, "mean_Å": 3.05}}, "charge_e": 0.74, "volume_Å³": 7.4, "moment_μB": 0.0}, "at_the_start": {"neighbours": {"Si": {"count": 7, "shortest_Å": 2.79, "mean_Å": 2.97}, "Ti": {"count": 6, "shortest_Å": 2.83, "mean_Å": 3.12}}, "charge_e": 0.76, "volume_Å³": 7.8, "moment_μB": 0.0, "atoms_near": "Si 2.04 1.78 -0.66; Si 0.10 -2.81 -0.13; Ti -1.68 -1.60 -1.62; Si 1.72 -1.57 1.60; Ti -0.23 1.95 -2.12; Ti 1.47 1.41 2.06; Si -1.29 1.52 2.28; Si -1.96 -1.94 1.25; Si 0.17 -0.37 -3.05; Ti -0.39 -0.78 3.09; Si -1.84 2.63 -0.18; Si -2.69 0.79 -1.59; Ti -3.13 0.44 0.94"}, "at_the_top": {"neighbours": {"Si": {"count": 5, "shortest_Å": 2.59, "mean_Å": 2.77}, "Ti": {"count": 5, "shortest_Å": 3.04, "mean_Å": 3.22}}, "charge_e": 0.77, "volume_Å³": 8.1, "moment_μB": 0.0, "atoms_near": "Si 1.16 2.31 -0.15; Si 0.75 -1.31 2.21; Si -0.95 -2.53 0.40; Si -0.84 -0.04 -2.64; Ti -1.21 2.26 -1.64; Ti 0.53 1.73 2.49; Si 1.54 -2.68 0.00; Ti -2.63 -1.21 -1.08; Ti 0.27 -2.34 -2.22"}, "moving_most_across_the_top": "the guest", "at_the_end": {"neighbours": {"Si": {"count": 6, "shortest_Å": 2.59, "mean_Å": 2.83}, "Ti": {"count": 7, "shortest_Å": 2.87, "mean_Å": 3.21}}, "charge_e": 0.77, "volume_Å³": 7.5, "moment_μB": 0.0}, "jump_Å": 2.48, "neighbours_left_behind": 7, "other_atoms_that_moved_over_1_Å": [], "band": [[0.0, 0.0], [0.2, 0.03], [0.7, 0.16], [1.2, 0.22], [1.7, 0.14], [2.1, 0.03], [2.3, -0.05], [2.5, -0.1]], "moved_with_spin": false, "rise_in_the_cell's_pressure_from_start_to_top_GPa": 0.16, "estimated_change_at_a_relaxed_volume_eV": {"barrier": -0.01}}}, {"hop": 2, "cell": 1, "between_sites_of": "Ti", "no_binding": "Beside the vacancy the guest led to an arrangement that is lower for the host's own atom too, and that gain would count as binding.", "barrier_eV": {"r²SCAN": 0.49, "PBEsol": 0.59, "RPBE": 0.51}, "end_over_start_eV": {"r²SCAN": 0.38, "PBEsol": 0.52, "RPBE": 0.4}, "substitution_energy_eV": {"r²SCAN": 2.69, "PBEsol": 2.86, "RPBE": 2.7}, "barrier_of_the_host's_own_atom_eV": {"r²SCAN": 0.69, "PBEsol": 0.48, "RPBE": 0.59}, "vacancy's_formation_energy_with_no_guest_eV": {"r²SCAN": 2.22, "PBEsol": 2.21, "RPBE": 2.04}, "log10_of_the_hop's_rate_per_s": {"100 °C": {"r²SCAN": 6.3, "PBEsol": 4.9, "RPBE": 6.0, "spread": 1.4}, "400 °C": {"r²SCAN": 9.5, "PBEsol": 8.7, "RPBE": 9.3, "spread": 0.8}}, "in_r²SCAN": {"with_no_vacancy": {"distance_from_the_site_Å": 0.2, "neighbours": {"Si": {"count": 8, "shortest_Å": 2.59, "mean_Å": 2.75}, "Ti": {"count": 7, "shortest_Å": 2.89, "mean_Å": 3.27}}, "charge_e": 0.76, "volume_Å³": 6.9, "moment_μB": 0.0}, "at_the_start": {"neighbours": {"Si": {"count": 9, "shortest_Å": 2.62, "mean_Å": 2.9}, "Ti": {"count": 4, "shortest_Å": 3.03, "mean_Å": 3.18}}, "charge_e": 0.78, "volume_Å³": 7.5, "moment_μB": 0.0, "atoms_near": "Si 1.55 2.12 -0.07; Si -1.64 1.00 1.91; Si 0.81 -0.43 -2.55; Si 0.87 -2.30 1.27; Si -1.77 -2.08 0.58; Si -1.48 -0.79 -2.46; Ti 0.48 -2.72 -1.25; Si -2.99 0.94 -0.05; Ti -1.25 2.89 0.19; Si -0.46 2.32 -2.13; Ti 0.65 1.96 2.42; Si 1.60 -0.45 2.74; Ti -0.79 -1.13 3.06"}, "at_the_top": {"neighbours": {"Si": {"count": 5, "shortest_Å": 2.51, "mean_Å": 2.74}, "Ti": {"count": 5, "shortest_Å": 2.88, "mean_Å": 3.3}}, "charge_e": 0.77, "volume_Å³": 7.7, "moment_μB": 0.0, "atoms_near": "Si 0.27 2.49 -0.19; Si -0.42 -2.20 1.28; Si -0.40 -0.06 -2.61; Si 0.64 -0.33 2.68; Ti -0.71 -2.46 -1.31; Ti -0.44 2.10 2.32; Ti 2.35 1.59 1.48; Si 1.81 -2.52 -0.80; Si 2.93 -0.99 0.91; Si -2.79 -1.68 0.47; Si -2.69 1.16 1.74"}, "moving_most_across_the_top": "the guest", "at_the_end": {"neighbours": {"Si": {"count": 7, "shortest_Å": 2.6, "mean_Å": 2.79}, "Ti": {"count": 6, "shortest_Å": 2.95, "mean_Å": 3.32}}, "charge_e": 0.77, "volume_Å³": 7.5, "moment_μB": 0.0}, "jump_Å": 2.03, "neighbours_left_behind": 7, "other_atoms_that_moved_over_1_Å": ["Si 1.2", "Ti 1.1"], "band": [[0.0, 0.0], [0.2, 0.01], [0.3, 0.15], [0.3, 0.33], [0.2, 0.27], [0.1, 0.33], [0.2, 0.35], [0.5, 0.4], [1.2, 0.53], [1.9, 0.42], [2.0, 0.42]], "moved_with_spin": false, "rise_in_the_cell's_pressure_from_start_to_top_GPa": 0.2, "estimated_change_at_a_relaxed_volume_eV": {"barrier": 0.0}}}, {"hop": 3, "cell": 2, "between_sites_of": "Ti", "no_barrier": "From both sites the guest relaxed to within 1 Å of one place, so it makes no hop between them.", "substitution_energy_eV": {"r²SCAN": 2.45, "PBEsol": 2.64, "RPBE": 2.48}, "binding_to_the_vacancy_eV": {"r²SCAN": 0.23, "PBEsol": 0.21, "RPBE": 0.22}, "barrier_of_the_host's_own_atom_eV": {"r²SCAN": 1.09, "PBEsol": 1.05, "RPBE": 1.0}, "vacancy's_formation_energy_with_no_guest_eV": {"r²SCAN": 1.97, "PBEsol": 2.03, "RPBE": 1.84}, "in_r²SCAN": {"with_no_vacancy": {"distance_from_the_site_Å": 0.2, "neighbours": {"Si": {"count": 6, "shortest_Å": 2.62, "mean_Å": 2.83}, "Ti": {"count": 8, "shortest_Å": 2.8, "mean_Å": 3.09}}, "charge_e": 0.74, "volume_Å³": 7.2, "moment_μB": 0.0}, "at_the_start": {"neighbours": {"Si": {"count": 7, "shortest_Å": 2.7, "mean_Å": 2.95}, "Ti": {"count": 6, "shortest_Å": 2.79, "mean_Å": 3.12}}, "charge_e": 0.76, "volume_Å³": 7.7, "moment_μB": 0.0, "atoms_near": "Si 2.06 0.67 -1.61; Si -1.29 -0.97 -2.21; Ti 0.97 0.72 2.51; Ti -2.78 -0.09 -0.28; Si -1.50 -0.39 2.34; Si 2.31 1.81 0.49; Ti 2.87 -0.81 0.47; Ti 1.25 -1.62 -2.28; Si -2.10 2.29 0.14; Si 1.27 -2.89 0.24; Si -1.18 2.16 -2.00; Si 1.41 -1.75 2.37; Ti 0.22 0.70 -3.43; Ti 0.27 3.42 0.93"}}}, {"hop": 4, "cell": 3, "between_sites_of": "Ti", "no_barrier": "From both sites the guest relaxed to within 1 Å of one place, so it makes no hop between them.", "substitution_energy_eV": {"r²SCAN": 1.8, "PBEsol": 2.02, "RPBE": 1.86}, "binding_to_the_vacancy_eV": {"r²SCAN": 0.36, "PBEsol": 0.4, "RPBE": 0.38}, "barrier_of_the_host's_own_atom_eV": {"r²SCAN": 1.08, "PBEsol": 1.18, "RPBE": 1.02}, "vacancy's_formation_energy_with_no_guest_eV": {"r²SCAN": 2.47, "PBEsol": 2.56, "RPBE": 2.29}, "in_r²SCAN": {"with_no_vacancy": {"distance_from_the_site_Å": 0.2, "neighbours": {"Si": {"count": 8, "shortest_Å": 2.75, "mean_Å": 2.93}, "Ti": {"count": 7, "shortest_Å": 2.9, "mean_Å": 3.37}}, "charge_e": 0.78, "volume_Å³": 7.7, "moment_μB": 0.0}, "at_the_start": {"neighbours": {"Si": {"count": 7, "shortest_Å": 2.75, "mean_Å": 2.95}, "Ti": {"count": 6, "shortest_Å": 3.19, "mean_Å": 3.49}}, "charge_e": 0.8, "volume_Å³": 8.3, "moment_μB": 0.0, "atoms_near": "Si 2.27 1.46 0.55; Si -1.45 -0.89 -2.30; Si 0.18 -1.34 2.53; Si -2.68 1.17 -0.22; Si -1.14 -2.64 -0.77; Si 1.08 2.35 -1.67; Si 0.50 0.08 -3.12; Ti -2.18 0.25 2.31; Si 2.10 -1.69 -1.79; Ti 1.17 -3.21 0.28; Ti 1.05 1.16 3.10; Ti 3.48 -0.71 0.26; Si -3.33 -1.18 0.54; Ti -1.49 1.93 -2.65"}}}], "run_times": ["r²SCAN relaxations and elastic bands in our DFT code, for a hop into a vacancy, 4 runs (107 atoms): 23 to 32 s each on one H200.", "searches for lower electronic states, and single points in r²SCAN, PBEsol and RPBE, in our DFT code, 6 runs (107 to 108 atoms): 31 to 106 s each on one H200.", "a search for paths on the learned potential PET-MAD-S 1.6, 4 runs (107 atoms): 43 to 430 s each on 4 vCPUs (Intel Xeon).", "r²SCAN relaxations and elastic bands in our DFT code, for a hop into a vacancy, 4 runs (107 atoms): 13 to 39 s each on one H100.", "searches for lower electronic states, and single points in r²SCAN, PBEsol and RPBE, in our DFT code, 9 runs (107 to 108 atoms): 32 to 108 s each on one H100.", "r²SCAN relaxations in our DFT code, of a guest on the host's site, 4 runs (108 atoms): 72 to 233 s each on 8 vCPUs (AMD EPYC, Intel Xeon).", "r²SCAN relaxation of an element's crystal in our DFT code, 2 runs (1 to 2 atoms): 8 to 12 s each on 8 vCPUs (AMD EPYC).", "PBEsol relaxation of an element's crystal in our DFT code, 2 runs (1 to 2 atoms): 6 to 8 s each on 8 vCPUs (AMD EPYC).", "RPBE relaxation of an element's crystal in our DFT code, 2 runs (1 to 2 atoms): 7 to 8 s each on 8 vCPUs (AMD EPYC)."]}